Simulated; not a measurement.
{"formula": "Mn2GeO4", "space_group": "Pnma", "property": "infrared spectrum", "method": {"name": "r²SCAN+U (U = 1.7 eV on Mn), from the harmonic vibrations at Γ and the Born charges, with those charges from Berry phases, and with the electronic permittivity in HSE06", "program": "dft", "known_error": "In our tests of r²SCAN on 200 measured infrared and Raman lines of 41 crystals, half of the frequencies were within 1.6% and nine in ten within 7%, soft ones worst, but no intensity was compared with a measurement; none of those tests was on a magnet."}, "notes": ["In our tests HSE06's electronic permittivity was 5% below the measured one in MnO, and 7 to 25% below PBEsol+U's in four oxides.", "By symmetry, the optical modes are 11Ag + 7B1g + 11B2g + 7B3g, seen in Raman spectra alone; 13B1u + 9B2u + 13B3u, seen in infrared spectra alone; and 10Au, seen in neither.", "Only a few kinds of bond are examined in naming a mode's motion, so it may also stretch others.", "The lines are at their harmonic, transverse frequencies. Stability away from Γ wasn't calculated. Intensities are areas, averaged over directions and for a mole of the formula as it's written. A relative one has the largest as 100, and is null where symmetry forbids the line. Brackets give the direction of the field that is absorbed. Only the main shares of the kinetic energy are given.", "The remaining notes are on the crystal's structure and ground state.", "In our tests on oxides of divalent Mn or Ni, the gap in r²SCAN with a U was mostly too narrow, by up to 1.8 eV.", "r²SCAN+U can choose the wrong magnetic order, or give one to a crystal that really has none."], "caution": "Some of these results are doubtful; see the notes after them.", "structure": {"cell": {"a": 10.704, "b": 6.311, "c": 5.067}, "sites": [["Mn", "4a", 0, 0, 0], ["Mn", "4c", 0.2201, 0.25, 0.489], ["Ge", "4c", 0.4031, 0.25, 0.9341], ["O", "4c", 0.0537, 0.25, 0.7198], ["O", "4c", 0.4064, 0.25, 0.2775], ["O", "8d", 0.1652, 0.5295, 0.2743]], "relaxed_in": "r²SCAN+U (U = 1.7 eV on Mn)", "starting_structure": "a calculated one from the Materials Project"}, "values": {"infrared_active_lines": 35, "strongest_line_cm-1": 681, "its_intensity_km_per_mol": 498, "total_intensity_km_per_mol": 3872, "highest_polar_longitudinal_frequency_cm-1": 818, "lines": [{"frequency_cm-1": 42, "symmetry": "Au", "relative_intensity": null, "raman_active": false, "kinetic_energy": "Mn 61%, Ge 21%, O 18%"}, {"frequency_cm-1": 88, "symmetry": "B3u (∥ a)", "relative_intensity": 0, "raman_active": false, "kinetic_energy": "Mn 40%, Ge 36%, O 24%", "motion": "shifts GeO₄ groups"}, {"frequency_cm-1": 92, "symmetry": "B2u (∥ b)", "relative_intensity": 0, "raman_active": false, "kinetic_energy": "Mn 91%"}, {"frequency_cm-1": 93, "symmetry": "Au", "relative_intensity": null, "raman_active": false, "kinetic_energy": "Mn 56%, Ge 27%, O 17%"}, {"frequency_cm-1": 99, "symmetry": "B1g", "relative_intensity": null, "raman_active": true, "kinetic_energy": "Mn 39%, Ge 32%, O 29%"}, {"frequency_cm-1": 104, "symmetry": "B3g", "relative_intensity": null, "raman_active": true, "kinetic_energy": "Mn 58%, Ge 23%, O 20%"}, {"frequency_cm-1": 112, "symmetry": "Ag", "relative_intensity": null, "raman_active": true, "kinetic_energy": "Mn 66%, O 18%, Ge 16%"}, {"frequency_cm-1": 130, "symmetry": "B2g", "relative_intensity": null, "raman_active": true, "kinetic_energy": "Mn 49%, Ge 38%"}, {"frequency_cm-1": 133, "symmetry": "Ag", "relative_intensity": null, "raman_active": true, "kinetic_energy": "Ge 54%, Mn 25%, O 21%", "motion": "shifts GeO₄ groups"}, {"frequency_cm-1": 134, "symmetry": "B1u (∥ c)", "relative_intensity": 0, "raman_active": false, "kinetic_energy": "Mn 71%, O 16%"}, {"frequency_cm-1": 139, "symmetry": "Au", "relative_intensity": null, "raman_active": false, "kinetic_energy": "Mn 88%"}, {"frequency_cm-1": 147, "symmetry": "B1u (∥ c)", "relative_intensity": 0, "raman_active": false, "kinetic_energy": "Mn 49%, Ge 43%"}, {"frequency_cm-1": 149, "symmetry": "B3u (∥ a)", "relative_intensity": 12, "raman_active": false, "kinetic_energy": "Mn 70%, Ge 24%"}, {"frequency_cm-1": 156, "symmetry": "B2u (∥ b)", "relative_intensity": 0, "raman_active": false, "kinetic_energy": "Mn 93%"}, {"frequency_cm-1": 157, "symmetry": "B3u (∥ a)", "relative_intensity": 3, "raman_active": false, "kinetic_energy": "Mn 90%"}, {"frequency_cm-1": 160, "symmetry": "B3g", "relative_intensity": null, "raman_active": true, "kinetic_energy": "O 91%", "motion": "turns GeO₄ groups"}, {"frequency_cm-1": 169, "symmetry": "B2g", "relative_intensity": null, "raman_active": true, "kinetic_energy": "Ge 47%, O 27%, Mn 26%", "motion": "shifts GeO₄ groups"}, {"frequency_cm-1": 170, "symmetry": "B1u (∥ c)", "relative_intensity": 3, "raman_active": false, "kinetic_energy": "Mn 90%"}, {"frequency_cm-1": 172, "symmetry": "B2u (∥ b)", "relative_intensity": 10, "raman_active": false, "kinetic_energy": "Mn 82%"}, {"frequency_cm-1": 176, "symmetry": "Au", "relative_intensity": null, "raman_active": false, "kinetic_energy": "Mn 81%, O 17%"}, {"frequency_cm-1": 179, "symmetry": "B1u (∥ c)", "relative_intensity": 0, "raman_active": false, "kinetic_energy": "Mn 72%, Ge 19%"}, {"frequency_cm-1": 188, "symmetry": "B1g", "relative_intensity": null, "raman_active": true, "kinetic_energy": "O 77%, Ge 23%", "motion": "turns GeO₄ groups"}, {"frequency_cm-1": 206, "symmetry": "Ag", "relative_intensity": null, "raman_active": true, "kinetic_energy": "Mn 63%, Ge 21%, O 16%"}, {"frequency_cm-1": 208, "symmetry": "B3g", "relative_intensity": null, "raman_active": true, "kinetic_energy": "Ge 44%, Mn 38%, O 18%"}, {"frequency_cm-1": 212, "symmetry": "Ag", "relative_intensity": null, "raman_active": true, "kinetic_energy": "Ge 38%, Mn 36%, O 25%", "motion": "shifts GeO₄ groups"}, {"frequency_cm-1": 216, "symmetry": "B2u (∥ b)", "relative_intensity": 10, "raman_active": false, "kinetic_energy": "O 80%, Mn 18%", "motion": "turns GeO₄ groups"}, {"frequency_cm-1": 218, "symmetry": "B2g", "relative_intensity": null, "raman_active": true, "kinetic_energy": "Ge 40%, Mn 35%, O 25%", "motion": "shifts GeO₄ groups"}, {"frequency_cm-1": 227, "symmetry": "B2g", "relative_intensity": null, "raman_active": true, "kinetic_energy": "Mn 72%, Ge 16%"}, {"frequency_cm-1": 228, "symmetry": "B1g", "relative_intensity": null, "raman_active": true, "kinetic_energy": "Mn 52%, O 31%, Ge 18%"}, {"frequency_cm-1": 230, "symmetry": "Au", "relative_intensity": null, "raman_active": false, "kinetic_energy": "O 78%, Mn 19%", "motion": "turns GeO₄ groups"}, {"frequency_cm-1": 236, "symmetry": "B3u (∥ a)", "relative_intensity": 47, "raman_active": false, "kinetic_energy": "Mn 82%, O 15%"}, {"frequency_cm-1": 251, "symmetry": "B2u (∥ b)", "relative_intensity": 20, "raman_active": false, "kinetic_energy": "Mn 57%, O 23%, Ge 20%"}, {"frequency_cm-1": 255, "symmetry": "B3u (∥ a)", "relative_intensity": 4, "raman_active": false, "kinetic_energy": "Mn 65%, O 25%"}, {"frequency_cm-1": 263, "symmetry": "Ag", "relative_intensity": null, "raman_active": true, "kinetic_energy": "O 93%", "motion": "turns GeO₄ groups"}, {"frequency_cm-1": 263, "symmetry": "B1u (∥ c)", "relative_intensity": 62, "raman_active": false, "kinetic_energy": "Mn 63%, O 20%, Ge 17%"}, {"frequency_cm-1": 266, "symmetry": "Au", "relative_intensity": null, "raman_active": false, "kinetic_energy": "Mn 72%, Ge 15%"}, {"frequency_cm-1": 286, "symmetry": "B2g", "relative_intensity": null, "raman_active": true, "kinetic_energy": "O 98%", "motion": "turns GeO₄ groups"}, {"frequency_cm-1": 290, "symmetry": "B1g", "relative_intensity": null, "raman_active": true, "kinetic_energy": "O 93%", "motion": "turns GeO₄ groups"}, {"frequency_cm-1": 291, "symmetry": "B3g", "relative_intensity": null, "raman_active": true, "kinetic_energy": "O 100%", "motion": "turns GeO₄ groups"}, {"frequency_cm-1": 297, "symmetry": "B3u (∥ a)", "relative_intensity": 7, "raman_active": false, "kinetic_energy": "Mn 79%", "motion": "stretches Mn–O"}, {"frequency_cm-1": 297, "symmetry": "Au", "relative_intensity": null, "raman_active": false, "kinetic_energy": "O 92%", "motion": "turns GeO₄ groups"}, {"frequency_cm-1": 300, "symmetry": "B1u (∥ c)", "relative_intensity": 7, "raman_active": false, "kinetic_energy": "Mn 48%, O 47%", "motion": "stretches Mn–O"}, {"frequency_cm-1": 311, "symmetry": "B1u (∥ c)", "relative_intensity": 6, "raman_active": false, "kinetic_energy": "O 54%, Mn 42%", "motion": "stretches Mn–O"}, {"frequency_cm-1": 318, "symmetry": "B3u (∥ a)", "relative_intensity": 15, "raman_active": false, "kinetic_energy": "O 86%", "motion": "turns GeO₄ groups"}, {"frequency_cm-1": 325, "symmetry": "B2u (∥ b)", "relative_intensity": 91, "raman_active": false, "kinetic_energy": "O 88%", "motion": "stretches Mn–O"}, {"frequency_cm-1": 337, "symmetry": "B1g", "relative_intensity": null, "raman_active": true, "kinetic_energy": "O 99%", "motion": "bends GeO₄ groups"}, {"frequency_cm-1": 339, "symmetry": "Ag", "relative_intensity": null, "raman_active": true, "kinetic_energy": "O 89%", "motion": "bends GeO₄ groups"}, {"frequency_cm-1": 345, "symmetry": "B2g", "relative_intensity": null, "raman_active": true, "kinetic_energy": "O 93%", "motion": "bends GeO₄ groups"}, {"frequency_cm-1": 349, "symmetry": "B3u (∥ a)", "relative_intensity": 65, "raman_active": false, "kinetic_energy": "O 70%, Ge 19%", "motion": "bends GeO₄ groups"}, {"frequency_cm-1": 351, "symmetry": "Au", "relative_intensity": null, "raman_active": false, "kinetic_energy": "O 76%", "motion": "bends GeO₄ groups"}, {"frequency_cm-1": 352, "symmetry": "B2u (∥ b)", "relative_intensity": 33, "raman_active": false, "kinetic_energy": "O 86%", "motion": "stretches Mn–O"}, {"frequency_cm-1": 363, "symmetry": "B3g", "relative_intensity": null, "raman_active": true, "kinetic_energy": "O 97%", "motion": "bends GeO₄ groups"}, {"frequency_cm-1": 378, "symmetry": "B1u (∥ c)", "relative_intensity": 13, "raman_active": false, "kinetic_energy": "O 83%", "motion": "bends GeO₄ groups"}, {"frequency_cm-1": 387, "symmetry": "Au", "relative_intensity": null, "raman_active": false, "kinetic_energy": "O 97%", "motion": "bends GeO₄ groups"}, {"frequency_cm-1": 389, "symmetry": "B2u (∥ b)", "relative_intensity": 0, "raman_active": false, "kinetic_energy": "O 97%", "motion": "bends GeO₄ groups"}, {"frequency_cm-1": 400, "symmetry": "Ag", "relative_intensity": null, "raman_active": true, "kinetic_energy": "O 89%", "motion": "bends GeO₄ groups"}, {"frequency_cm-1": 412, "symmetry": "B1u (∥ c)", "relative_intensity": 3, "raman_active": false, "kinetic_energy": "O 88%", "motion": "bends GeO₄ groups"}, {"frequency_cm-1": 421, "symmetry": "B1u (∥ c)", "relative_intensity": 92, "raman_active": false, "kinetic_energy": "O 79%, Ge 19%", "motion": "bends GeO₄ groups"}, {"frequency_cm-1": 424, "symmetry": "B3u (∥ a)", "relative_intensity": 0, "raman_active": false, "kinetic_energy": "O 85%", "motion": "bends GeO₄ groups"}, {"frequency_cm-1": 439, "symmetry": "B3u (∥ a)", "relative_intensity": 0, "raman_active": false, "kinetic_energy": "O 78%, Ge 16%", "motion": "bends GeO₄ groups"}, {"frequency_cm-1": 448, "symmetry": "B2g", "relative_intensity": null, "raman_active": true, "kinetic_energy": "O 86%", "motion": "bends GeO₄ groups"}, {"frequency_cm-1": 455, "symmetry": "Ag", "relative_intensity": null, "raman_active": true, "kinetic_energy": "O 81%, Ge 18%", "motion": "bends GeO₄ groups"}, {"frequency_cm-1": 457, "symmetry": "B3g", "relative_intensity": null, "raman_active": true, "kinetic_energy": "O 93%", "motion": "bends GeO₄ groups"}, {"frequency_cm-1": 461, "symmetry": "B1g", "relative_intensity": null, "raman_active": true, "kinetic_energy": "O 91%", "motion": "bends GeO₄ groups"}, {"frequency_cm-1": 475, "symmetry": "B2g", "relative_intensity": null, "raman_active": true, "kinetic_energy": "O 79%, Ge 17%", "motion": "bends GeO₄ groups"}, {"frequency_cm-1": 649, "symmetry": "Ag", "relative_intensity": null, "raman_active": true, "kinetic_energy": "O 85%, Ge 15%", "motion": "stretches Ge–O antisymmetrically"}, {"frequency_cm-1": 655, "symmetry": "B2g", "relative_intensity": null, "raman_active": true, "kinetic_energy": "O 84%, Ge 16%", "motion": "stretches Ge–O antisymmetrically"}, {"frequency_cm-1": 669, "symmetry": "B3u (∥ a)", "relative_intensity": 73, "raman_active": false, "kinetic_energy": "O 86%", "motion": "stretches Ge–O antisymmetrically"}, {"frequency_cm-1": 681, "symmetry": "B2u (∥ b)", "relative_intensity": 100, "raman_active": false, "kinetic_energy": "O 83%, Ge 17%", "motion": "stretches Ge–O antisymmetrically"}, {"frequency_cm-1": 682, "symmetry": "B3g", "relative_intensity": null, "raman_active": true, "kinetic_energy": "O 82%, Ge 18%", "motion": "stretches Ge–O antisymmetrically"}, {"frequency_cm-1": 695, "symmetry": "Au", "relative_intensity": null, "raman_active": false, "kinetic_energy": "O 82%, Ge 18%", "motion": "stretches Ge–O antisymmetrically"}, {"frequency_cm-1": 698, "symmetry": "B1g", "relative_intensity": null, "raman_active": true, "kinetic_energy": "O 81%, Ge 19%", "motion": "stretches Ge–O antisymmetrically"}, {"frequency_cm-1": 720, "symmetry": "B1u (∥ c)", "relative_intensity": 3, "raman_active": false, "kinetic_energy": "O 88%", "motion": "stretches Ge–O"}, {"frequency_cm-1": 731, "symmetry": "Ag", "relative_intensity": null, "raman_active": true, "kinetic_energy": "O 99%", "motion": "stretches Ge–O symmetrically"}, {"frequency_cm-1": 732, "symmetry": "B1u (∥ c)", "relative_intensity": 8, "raman_active": false, "kinetic_energy": "O 93%", "motion": "stretches Ge–O"}, {"frequency_cm-1": 733, "symmetry": "B3u (∥ a)", "relative_intensity": 2, "raman_active": false, "kinetic_energy": "O 99%", "motion": "stretches Ge–O symmetrically"}, {"frequency_cm-1": 736, "symmetry": "B2g", "relative_intensity": null, "raman_active": true, "kinetic_energy": "O 99%", "motion": "stretches Ge–O symmetrically"}, {"frequency_cm-1": 751, "symmetry": "B1u (∥ c)", "relative_intensity": 86, "raman_active": false, "kinetic_energy": "O 82%, Ge 18%", "motion": "stretches Ge–O antisymmetrically"}, {"frequency_cm-1": 753, "symmetry": "Ag", "relative_intensity": null, "raman_active": true, "kinetic_energy": "O 83%, Ge 17%", "motion": "stretches Ge–O antisymmetrically"}, {"frequency_cm-1": 756, "symmetry": "B3u (∥ a)", "relative_intensity": 3, "raman_active": false, "kinetic_energy": "O 81%, Ge 19%", "motion": "stretches Ge–O antisymmetrically"}, {"frequency_cm-1": 763, "symmetry": "B2g", "relative_intensity": null, "raman_active": true, "kinetic_energy": "O 83%, Ge 17%", "motion": "stretches Ge–O antisymmetrically"}]}, "ground_state": {"method": "r²SCAN+U", "program": "dft", "energy_above_hull_meV_per_atom": 0, "magnetic_order": "antiferromagnetic"}, "notes_on_the_results": {"notes": ["The second strongest line, at 421 cm⁻¹, is 92% as strong as the strongest, so a small error could make them change places.", "The Born charges, as means over directions and each element's atoms, are 2.39 for Mn, 3.04 for Ge and −1.95 for O. A line's dipole needn't follow from the mean Born charges, since their principal values run from 1.73 to 2.83 for Mn and from −2.63 to −1.59 for O."]}, "run_times": {"this_property": ["r²SCAN+U finite-difference Γ-point phonons with their ground state (28 atoms, 48 k-points, spin-polarised): 25 min on 16 vCPUs (AMD EPYC).", "r²SCAN+U single point with Berry-phase polarisation, 26 runs (28 atoms, 90 k-points, spin-polarised): 1.8 to 6.2 min each on 16 vCPUs (AMD EPYC), summing to 1.7 h.", "HSE06 single point (28 atoms, 18 k-points, spin-polarised): 60 s on 16 vCPUs (AMD EPYC).", "HSE06 DFPT permittivity and Born charges with their ground state (28 atoms, 18 k-points, spin-polarised): 31 min on 32 vCPUs (AMD EPYC).", "Together these used 50 vCPU-hours."]}}